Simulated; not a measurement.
{"formula": "Cu2MnAlSe4", "space_group": "I-4", "property": "lattice thermal conductivity", "of": {"temperature_K": 300}, "method": {"name": "the phonons' Boltzmann equation with three-phonon, four-phonon and isotope scattering but none by electrons or spins, and wave-like tunnelling between branches, on forces from r²SCAN", "program": "The DFT code, phono3py 4.13 and FourPhonon 1.3, with our own scripts for the force constants", "known_error": "In our test on six metals, against the lattice's part in published calculations that have the electrons' scattering, three came within 15% and three were about 2 to 4 times too high, and four carbides and nitrides that we checked for their high values were 4 to 9 times too high."}, "notes": ["The crystal is taken as perfectly ordered, and any mixing of its elements on one kind of site, as in a solid solution, would usually lower the conductivity, and greatly if their masses differ widely.", "The conductivity is a mean over directions, for the perfect lattice as it is at 0 K, whether or not that survives to this temperature.", "The force constants were fitted to the forces in 178 randomly displaced supercells, without the long-range forces of Born charges, which need a gap.", "The forces are those of the ferromagnetic state that was calculated, at 0 K. Heat that the spins carry is left out, and so is their scattering of phonons. That scattering would lower the lattice's part, above all where the spins are disordered.", "In r²SCAN the crystal has no gap, or one of under 0.1 eV. Heat that electrons carry, which is most of a good metal's, is left out, and so is their scattering of phonons. In our test, InAs, InSb and black phosphorus, whose calculated gaps are under 0.1 eV, came within 13% of their measured conductivities. Cu, TiC and θ-TaN came within 15% of the lattice's part in published calculations that have that scattering, but W was 4 times as high. Al was about 2 to 3.5 times as high as published even without it. TiN, HfN, TaC and NbC, which were checked for their high values, were 4 to 9 times as high as published lattice parts.", "The strongest bonds set the cubic forces' share, which says little of a loosely held atom.", "The carriers' medians are weighted by the heat that each mode carries, and that of the free path needn't be the product of the other two. These medians follow whichever modes still carry the heat, so more scattering can raise them.", "Branches are counted from the lowest at each wavevector.", "The phonons' mesh has 1,210 wavevectors, and a listed mode's share of the heat is that of all its equivalent wavevectors together. The modes nearest Γ also stand for the longer waves that the mesh misses, so their shares, and those of the lowest frequencies, depend on the mesh. The four-phonon rates are sampled at random, so the lifetime and share of a mode that is scattered mostly that way can be far off.", "Tunnelling between branches is in the conductivity, and is left out of the shares of the heat and of the medians.", "An element's sites are numbered in the order in which the structure lists them.", "The heat capacity and the diffusivity too are the vibrations' alone.", "The supercells' electrons are smeared by 0.2 eV, which weakens any anomaly that comes from the Fermi surface.", "Wavevectors q are in the reciprocal axes of the conventional cell.", "The remaining notes are on the crystal's structure and ground state.", "Without a U, r²SCAN can turn an insulating sulfide or selenide with moments into a metal, as r²SCAN did GaV₄S₈ in our tests, though most such metals had no gap in HSE06 either.", "r²SCAN can give a metal moments that are too large, or that the real one lacks, and can choose the wrong order."], "caution": "Some of these results are doubtful; see the notes after them.", "structure": {"cell": {"a": 5.587, "c": 11.284}, "sites": [["Cu", "2a", 0, 0, 0], ["Cu", "2c", 0, 0.5, 0.25], ["Mn", "2b", 0, 0, 0.5], ["Al", "2d", 0, 0.5, 0.75], ["Se", "8g", 0.2437, 0.2426, 0.1282]], "relaxed_in": "r²SCAN", "starting_structure": "a calculated one, made by putting other elements into a structure from the Materials Project or the Crystallography Open Database and relaxing it with the learned potential PET-OMat"}, "values": {"conductivity_W_per_m_K": 7.0, "conductivity_by_axis_W_per_m_K": {"a": 6.8, "b": 6.8, "c": 7.3}, "isotopically_pure_conductivity_W_per_m_K": 7.0, "conductivity_in_100_nm_grains_W_per_m_K": 3.3, "frequency_below_which_heat_is_carried_in_100_nm_grains_cm-1": {"50%": 47, "90%": 106}, "percent_of_heat_by_the_lowest_three_branches_in_100_nm_grains": 69, "lattice_thermal_diffusivity_mm2_per_s": 4.0, "isochoric_heat_capacity_MJ_per_m3_K": 1.76, "heat_carriers": {"median_free_path_nm": 130, "median_speed_km_per_s": 2.1, "median_lifetime_ps": 45, "percent_of_heat_capacity_that_carries_half_the_heat": 0.65}, "frequency_below_which_heat_is_carried_cm-1": {"50%": 35, "90%": 79}, "percent_of_heat_by_frequency_cm-1": {"0 to 20": 20, "20 to 40": 39, "40 to 60": 24, "60 to 80": 7, "80 to 100": 4, "100 to 120": 2, "over 120": 3}, "percent_of_heat_by_branch": {"1": 31, "2": 29, "3": 25, "4": 1, "5": 3, "6": 3, "7 to 24": 9}, "modes_that_carry_the_most_heat": [{"branch": 3, "at": "q = (1/11, 0, 0)", "equivalent_wavevectors": 4, "frequency_cm-1": 22, "speed_km_per_s": 4.0, "lifetime_ps": 160, "percent_of_heat": 5.1}, {"branch": 3, "at": "q = (1/11, 0, 1/5)", "equivalent_wavevectors": 8, "frequency_cm-1": 36, "speed_km_per_s": 4.3, "lifetime_ps": 55, "percent_of_heat": 3.7}, {"branch": 3, "at": "q = (0, 0, 1/5)", "equivalent_wavevectors": 2, "frequency_cm-1": 25, "speed_km_per_s": 4.1, "lifetime_ps": 180, "percent_of_heat": 3.4}, {"branch": 2, "at": "q = (1/11, 0, 1/5)", "equivalent_wavevectors": 8, "frequency_cm-1": 19, "speed_km_per_s": 2.3, "lifetime_ps": 170, "percent_of_heat": 3.4}, {"branch": 1, "at": "q = (1/11, 0, 0)", "equivalent_wavevectors": 4, "frequency_cm-1": 13, "speed_km_per_s": 2.3, "lifetime_ps": 300, "percent_of_heat": 3.2}, {"branch": 2, "at": "q = (1/11, 0, 0)", "equivalent_wavevectors": 4, "frequency_cm-1": 13, "speed_km_per_s": 2.4, "lifetime_ps": 250, "percent_of_heat": 2.9}, {"branch": 3, "at": "q = (1/11, 1/11, 1/5)", "equivalent_wavevectors": 8, "frequency_cm-1": 44, "speed_km_per_s": 4.3, "lifetime_ps": 44, "percent_of_heat": 2.6}, {"branch": 3, "at": "q = (1/11, 1/11, 0)", "equivalent_wavevectors": 4, "frequency_cm-1": 34, "speed_km_per_s": 4.2, "lifetime_ps": 67, "percent_of_heat": 2.1}], "heat_capacity_weighted_anharmonic_linewidth_percent_of_frequency": 1.4, "cubic_forces_at_classical_thermal_displacements_percent_of_harmonic": 23, "four_phonon_percent_of_heat_carrying_phonons_scattering": 17, "tunnelling_percent_of_conductivity": 1}, "ground_state": {"method": "r²SCAN", "program": "dft", "energy_above_hull_meV_per_atom": 8, "magnetic_order": "ferromagnetic"}, "notes_on_the_results": {"notes": ["Its phonons live so long that scattering by electrons, which is left out, may well dominate. So the conductivity may be several times too high, and fall too fast with temperature.", "The conductivity would be 22% higher without four-phonon scattering, and 1% lower in the relaxation-time approximation.", "Our own correction for the longest sound waves, which phono3py's mesh samples poorly, gives 14% of the conductivity.", "The grains' walls are taken to scatter every phonon. The conductivity in grains includes 0.11 W/(m K) of tunnelling, which was calculated again with the walls' scattering added to the modes' widths.", "By the fitted force constants, the lowest optical mode at Γ is 68 cm⁻¹, moving the atoms mostly perpendicular to c, with 47% of its kinetic energy on Cu (30% on Cu2 and 17% on Cu1) and 43% on Se; and the lowest mode of the waves that double the cell, at q = (1/2, 0, 1/2), is 50 cm⁻¹, with 52% of its kinetic energy on Se and 42% on Cu (23% on Cu1 and 19% on Cu2). A mode can be low because its atoms are heavy, so these shares needn't show which atom is held most loosely.", "A separate calculation of its harmonic spectrum, by frozen waves, found no imaginary mode at its own wavevectors.", "The remaining notes are on the crystal's structure and ground state.", "The Mn ions lie on a symmetry axis and, by a rough count from the net moment, may have their d level partly filled. Uniform strains that split it led to no clearly lower state, but no run started from a Jahn–Teller distortion that alternates from ion to ion. So r²SCAN could have missed a gap that needs such a distortion, or an order of the orbitals or charges."]}, "run_times": {"this_property": ["Drawing of randomly displaced supercells: 2 s on 4 vCPUs (AMD EPYC).", "r²SCAN single point, 182 runs (spin-polarised): from 24 s (24 atoms, 32 k-points) to 91 s (40 atoms, 60 k-points) on 16 vCPUs (AMD EPYC), summing to 2.6 h.", "phono3py and FourPhonon, phonon Boltzmann transport with three-phonon scattering and randomly sampled four-phonon processes, after a fit of force constants to given forces (8 atoms, 1,210 three-phonon q-points): 3.2 min on 16 vCPUs (AMD EPYC).", "Together these used 42 vCPU-hours."]}}